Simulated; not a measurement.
{"formula": "Ba2TiS4", "space_group": "Pnma", "property": "point defect", "of": {"defect": "P on S's site", "site": ["S", "4c", 0.1927, 0.25, 0.4009]}, "method": {"name": "r²SCAN+rVV10 supercell at one k-point, searched from several starting structures in PBEsol, corrected for its size, and set against HSE06's band edges", "program": "VASP 6.6.1, with our DFT code for the band edges and the permittivity, and pydefect 0.10.1 for the correction", "known_error": "Twenty-four acceptors' levels were 0.26 eV from measured ones on average, and mostly too deep; formation energies were 0.5 eV off for Schottky and Frenkel pairs, nearly all in halides, and a like calculation of neutral oxygen vacancies was 0.8 eV off."}, "notes": ["Charges from +3 to −1 were calculated, in a supercell of 56 atoms whose images lie 11.4 Å apart. There, at one mean-value k-point, away from Γ, VASP relaxed 20 defect structures with PBEsol, and then, with r²SCAN+rVV10, the best at each charge that the defect held. A relaxation stops, often at its first step in the second functional, once it is predicted to gain under 4 meV more in the first or 8 meV in the second, and that gain is counted. One that runs out of steps may have up to 50 meV left. The size correction (after Kumagai and Oba) uses a static permittivity of 12 to 20 by axis. Of three sites it is on the one that is lowest at a charge of −1, by 0.01 and 0.02 eV in PBEsol. Its other charges were started only there, and on another site its levels may differ.", "The remaining notes are on the crystal's structure and ground state.", "The gap in r²SCAN+rVV10 is typically 20 to 30% too narrow, by our tests."], "caution": "Some of these results are doubtful; see the notes after them.", "values": {"host_band_gap_eV": 2.96, "stable_charges": [3, 2, 1, -1], "transition_levels": [{"charges": "+3/+2", "above_valence_band_eV": 0.74, "below_conduction_band_eV": 2.21}, {"charges": "+2/+1", "above_valence_band_eV": 1.02, "below_conduction_band_eV": 1.93}, {"charges": "+1/-1", "above_valence_band_eV": 1.35, "below_conduction_band_eV": 1.6}], "formation_energy_with_fermi_level_at_valence_band_top_eV": {"+3": -1.21, "+2": -0.47, "+1": 0.56, "0": 2.1, "-1": 3.26}, "formation_energy_with_fermi_level_in_mid_gap_eV": 1.78, "growth_for_these_energies": {"favours_the_defect": "most", "chemical_potentials_from_elements_at_0_K_eV": {"P": -0.09, "S": -1.19}, "in_equilibrium_with": ["solid Ba₃TiS₅ from the Materials Project", "solid TiP₂ from the Materials Project"]}, "unpaired_electrons": {"+3": 0, "+2": 1, "+1": 0, "-1": 0}, "capture_of_a_carrier": {"charge_before": 0, "captures": "electron", "zero_phonon_line_eV": 1.8, "relaxation_energy_eV": 0.53, "mean_phonon_energy_meV": 27, "huang_rhys_factor": 19.4, "classical_barrier_to_nonradiative_capture_eV": 0.76, "emission_peak_if_radiative_eV": 1.27, "emission_width_at_300_K_eV": 0.41}}, "structure": {"cell": {"a": 9.083, "b": 6.815, "c": 12.329}, "sites": [["Ba", "4c", 0.0246, 0.25, 0.1734], ["Ba", "4c", 0.367, 0.25, 0.9168], ["Ti", "4c", 0.2721, 0.25, 0.5737], ["S", "4c", 0.0187, 0.25, 0.9067], ["S", "4c", 0.1927, 0.25, 0.4009], ["S", "8d", 0.1672, 0.5096, 0.6503]], "relaxed_in": "r²SCAN+rVV10", "starting_structure": "a measured one from the Crystallography Open Database"}, "ground_state": {"method": "r²SCAN+rVV10", "program": "our DFT code", "energy_above_hull_meV_per_atom": 0, "magnetic_order": "none"}, "notes_on_the_results": {"notes": ["Aligned by the mean electrostatic potential, HSE06's valence-band top lies 0.33 eV below r²SCAN+rVV10's, and its conduction-band bottom 0.26 eV above r²SCAN+rVV10's, whose gap is 2.37 eV with the supercell's settings. Unless it is said below, a deep level stays put while those edges move, so its depth changes by that edge's shift.", "The level (+1/−1) takes more than one electron at once (negative U), and there the charge 0 lies 0.19 eV higher.", "At a charge of −1, it has 1 Ti at 2.26 Å and 2 Ba at 3.19 Å, where S had 1 Ti at 2.25 Å and 2 Ba at 3.15 to 3.19 Å. At a charge of +1, it has 1 S at 2.17 Å, 1 Ti at 2.37 Å and 2 Ba at 3.32 to 3.35 Å, where S had 1 Ti at 2.25 Å and 2 Ba at 3.15 to 3.19 Å, and lies 0.3 Å off the site, and 2 S atoms have moved 1.1 to 1.2 Å towards the defect's site. At a charge of +2, with one unpaired electron and 69% of the atoms' spin on one P and one S, it has 1 S at 2.07 Å, 1 Ti at 2.44 Å and 1 Ba at 3.27 Å, where S had 1 Ti at 2.25 Å and 2 Ba at 3.15 to 3.19 Å (of which 1 Ba is now 3.36 Å away), and 2 S atoms have moved 1.1 to 1.4 Å towards the defect's site. At a charge of +3, it has 2 S at 2.09 to 2.22 Å and 1 Ba at 3.12 Å, where S had 1 Ti at 2.25 Å and 2 Ba at 3.15 to 3.19 Å (of which 1 Ba is now 3.97 Å away and 1 Ti is now 2.60 Å away), and lies 0.8 Å off the site, and one S atom has moved 1.8 Å towards the defect's site.", "At a charge of 0 the defect can capture an electron from the conduction-band bottom, which frees 1.80 eV. The atoms then move, by 5.8 amu^½ Å in mass-weighted distance, and give 0.53 eV to phonons, so the emission peaks at 1.27 eV. Of that relaxation, 0.21 eV is the correction for the cell's size, mostly for the ions' polarisation beyond it. The motion and its forces are only those within the cell. By the forces that set off that motion, the phonons' mean energy is 27 meV, and so the Huang–Rhys factor is 19. That makes the band 0.28 eV wide at half its height in the cold, and 0.41 eV at 300 K. The two states' parabolas cross 0.76 eV up, which is the classical barrier to capture without light. Any error in HSE06's gap passes into these energies. This capture is at the level (0/−1), 1.16 eV above the valence-band top and 1.80 eV below the conduction-band bottom. That isn't among the levels above, since the state at a charge of 0 misses being stable by 0.19 eV where it comes nearest. In that state, with one unpaired electron and 52% of the atoms' spin on one P, it has 1 Ti at 2.32 Å and 2 Ba at 3.25 Å, where S had 1 Ti at 2.25 Å and 2 Ba at 3.15 to 3.19 Å. Stiff modes rule the phonons' mean energy, so the Huang–Rhys factor is a lower bound. In our tests in GaN, this method's emission peaks were 0.15 to 0.9 eV too low.", "At a charge of +3, +2 and +1 at least one starting structure didn't settle, or rearranged the whole cell, and is left out.", "With the Fermi level less than 0.40 eV above the valence-band top its energy is below zero, so it would form until it had pushed the Fermi level back.", "Only the nearest neighbours are listed, so longer bonds may be left out. HSE06 often makes so wide a gap too narrow, by a few tenths of an eV or, in the widest, by over 2 eV, so levels may lie further from one edge or both than is given, and one just inside the true gap may be missed. The edges' error also passes into the formation energies of charged states, and of those with a shallow or localised carrier.", "The remaining notes are on the crystal's structure and ground state.", "Learned potentials relaxed some other structures of this formula and put them higher, and DFT didn't calculate them, so one may still be lower."]}, "run_times": {"this_property": ["Our DFT code, r²SCAN single point (28 atoms, 18 k-points): 20 s on 4 vCPUs (AMD EPYC).", "Our DFT code, r²SCAN single point (28 atoms, 48 k-points): 13 s on 16 vCPUs (AMD EPYC).", "Our DFT code, r²SCAN single point with band energies, 2 runs (28 atoms, 18 k-points): 13 s (bands at 19 k-points) and 23 s (bands at 44 k-points) on 16 vCPUs (AMD EPYC).", "Our DFT code, HSE06 single point with band energies (28 atoms, 18 k-points, bands at 1 k-point): 3.7 min on 32 vCPUs (AMD EPYC).", "Our DFT code, r²SCAN single point with band energies (28 atoms, 32 k-points, bands at 4 k-points): 14 s on 16 vCPUs (AMD EPYC).", "Our DFT code, r²SCAN DFPT Γ-point phonons, permittivity and Born charges with their ground state (28 atoms, 24 k-points, further k-points of its own for the field's response): 1.8 min on 16 vCPUs (AMD EPYC).", "pydefect, finite-size charge corrections, 23 runs: 2 to 3 s each on 4 vCPUs, summing to 49 s.", "Its runs, timed or not, include those on the perfect crystal, and any on an element, but not those behind its hull of competing phases."]}}